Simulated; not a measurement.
{"formula": "GeSb4Se7", "space_group": "P-3m1", "property": "spin–orbit splittings at the band edges", "method": {"name": "r²SCAN with spin–orbit coupling", "program": "dft", "known_error": "In our tests on 11 semiconductors with no atom heavier than tellurium, r²SCAN's split-off energies were typically 5% under the measured ones (in Carrier and Wei, arXiv:cond-mat/0403409), while its gaps are usually too narrow, and its spin splittings have had only one test against measurement (Sakano et al., arXiv:1205.3005)."}, "notes": ["The bands, and so the gap, were made self-consistent with spin–orbit coupling, with no atom moved.", "The crystal has an inversion, which with time reversal keeps every level twofold, so no band's spins are split.", "The remaining notes are on the crystal's structure and ground state.", "The ground state's two gaps alone don't show whether spin–orbit coupling has inverted the bands."], "caution": "Some of these results are doubtful; see the notes after them.", "structure": {"cell": {"a": 4.017, "c": 22.573}, "sites": [["Ge", "1a", 0, 0, 0], ["Sb", "2d", "1/3", "2/3", 0.1544], ["Sb", "2d", "1/3", "2/3", 0.4166], ["Se", "1b", 0, 0, 0.5], ["Se", "2c", 0, 0, 0.2228], ["Se", "2d", "1/3", "2/3", 0.6521], ["Se", "2d", "1/3", "2/3", 0.9298]], "relaxed_in": "r²SCAN+rVV10", "starting_structure": "a calculated one from the Alexandria database"}, "values": {"r²SCAN_gap_without_the_coupling_eV": 0.25, "r²SCAN_gap_with_the_coupling_eV": 0.15, "valence_top_at": "A", "conduction_bottom_at": "A", "valence_spin_splitting_meV": 0, "valence_spin_splitting_coefficient_α_eV_Å": 0, "conduction_spin_splitting_meV": 0, "conduction_spin_splitting_coefficient_α_eV_Å": 0}, "ground_state": {"method": "r²SCAN+rVV10", "program": "dft", "energy_above_hull_meV_per_atom": 25, "magnetic_order": "none"}, "notes_on_the_results": {"notes": ["In so narrow a gap the coupling may have inverted the bands, which this calculation doesn't check.", "Without the coupling, neither edge is a threefold level that lies clear of the other bands, so no split-off energy is given.", "The remaining notes are on the crystal's structure and ground state.", "In r²SCAN+rVV10, a gap as narrow as this crystal's is often half the real one, or less."]}, "run_times": {"this_property": ["r²SCAN single point, 2 runs (12 atoms): 6 s (36 k-points) and 10 s (162 k-points) on 4 vCPUs (AMD EPYC).", "r²SCAN single point with band energies (12 atoms, 144 k-points, bands at 71 k-points): 12 s on 16 vCPUs (AMD EPYC).", "r²SCAN single point with band energies, 2 runs (12 atoms, 144 k-points): 10 s (bands at 3 k-points) and 12 s (bands at 20 k-points) on 4 vCPUs (AMD EPYC).", "r²SCAN+SOC single point with band energies (12 atoms, 98 k-points, with a search for the band edges over many further k-points): 19 s on 16 vCPUs (AMD EPYC).", "Together these used 11 vCPU-minutes."]}}